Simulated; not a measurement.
{"formula": "NiS", "space_group": "P6_3/mmc", "property": "the elastic constants, and the bulk, shear and Young's moduli", "method": {"name": "small strains, starting from the crystal as relaxed in PBE+D3", "program": "our DFT code", "run_in": "PBE+D3", "as_run": ["Our DFT code strained the relaxed crystal, in PBE+D3."], "in_general": "The cell is strained slightly along each independent direction, its atoms are relaxed, and the elastic constants are read from the stresses, in the ground state's own method and magnetic order. The moduli are Hill's means for a dense polycrystal at 0 K. They say how a perfect crystal gives at first, and nothing of when it yields or breaks. Our DFT code, VASP or ABINIT gives the forces and stresses, and our own scripts fit the constants to them. Outside our DFT code they also relax the atoms, and they correct VASP's stress for its cutoff."}, "notes": ["Our DFT code strained the relaxed crystal, in PBE+D3."], "caution": "Some of these results are doubtful; see the notes after them.", "values": {"bulk_modulus_in_GPa": 146, "shear_modulus_in_GPa": 21, "Young's_modulus_in_GPa": 61}, "structure": {"cell": {"a": 3.408, "c": 5.145}, "sites": [["Ni", "2a", 0, 0, 0], ["S", "2c", "1/3", "2/3", 0.25]], "relaxed_in": "PBE+D3", "starting_structure": "a measured one from the Crystallography Open Database"}, "notes_on_the_results": {"notes": ["Elastic constants in GPa (atoms relaxed under strains of about 2%, x along a and y in the plane of a and b): C₁₁ = 193, C₁₂ = 146, C₁₃ = 105, C₃₃ = 218, C₄₄ = 10.9.", "A polycrystal, by Hill's mean: bulk modulus 146 GPa, shear modulus 21.4 GPa, Young's modulus 61.3 GPa, Poisson's ratio 0.43. The crystal is so anisotropic that the mean is only a rough guide, since Reuss's and Voigt's bounds put the shear modulus between 17.4 and 25.4 GPa."], "on_the_method": {"caveats": ["D3's coefficients change steeply with this crystal's size, which may have given it a false cell, energy, modulus or magnetic order."]}}, "run_times": {"this_calculation": ["Our DFT code, PBE+D3 relaxation in a fixed cell for the elastic constants, 4 runs (4 atoms, 6,776 k-points): from 3 s (1 step) to 59 s (3 steps) on 16 vCPUs, summing to 1.9 min."]}}